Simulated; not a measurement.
{"formula": "Sr3ZnPtO6", "space_group": "R-3c", "property": "point defect", "of": {"defect": "Zn vacancy"}, "method": {"name": "DD-RSH-CAM supercell at one k-point, with the atoms held where r²SCAN left them after a search in PBEsol, and corrected for its size", "program": "VASP 6.6.1, with our DFT code for the band gap and the permittivities, and pydefect 0.10.1 for the correction"}, "notes": ["Charges from +2 to −2 were calculated, in a supercell of 66 atoms whose images lie 9.6 Å apart. There, at one mean-value k-point, away from Γ, VASP relaxed 30 defect structures with PBEsol, and then, with r²SCAN, the best at each charge that the defect held. A relaxation stops, often at its first step in the second functional, once it is predicted to gain under 4 meV more in the first or 8 meV in the second, and that gain is counted. One that runs out of steps may have up to 50 meV left. The size correction (after Kumagai and Oba) uses a static permittivity of 12.9 to 13.5 by axis.", "At a charge of 0 or above, the vacancy's holes can bond the anions around it in many ways. So further starting structures brought those anions together, or moved one towards the empty site. The most promising new structures, if any, were also relaxed in r²SCAN, and count where it finds them clearly lower. A still lower one isn't ruled out. This method has missed carriers that trap themselves on low-spin Co in its oxides, so it may miss one on Pt here, and a level near a band edge may in truth be deeper.", "Each charge's spin was chosen at a k-point that splits degenerate levels, and in PBEsol unless another came close there, so a higher one may be the true one.", "The remaining notes are on the crystal's structure and ground state.", "In our tests on compounds of Rh, Ir, Pd, Pt or Au with oxygen or a halogen, the gap in r²SCAN was typically 30 to 50% narrower than HSE06's, which may itself be too wide."], "caution": "Some of these results are doubtful; see the notes after them.", "values": {"host_band_gap_eV": 5.67, "stable_charges": [1, 0, -1, -2], "further_charges_may_be_stable": true, "transition_levels": [{"charges": "+1/0", "above_valence_band_eV": 0.69, "below_conduction_band_eV": 4.99}, {"charges": "0/-1", "above_valence_band_eV": 1.31, "below_conduction_band_eV": 4.36}, {"charges": "-1/-2", "above_valence_band_eV": 1.79, "below_conduction_band_eV": 3.88}]}, "structure": {"cell": {"a": 9.602, "c": 11.245}, "sites": [["Sr", "18e", 0.3644, 0, 0.25], ["Zn", "6a", 0, 0, 0.25], ["Pt", "6b", 0, 0, 0], ["O", "36f", 0.0202, 0.1727, 0.3861]], "relaxed_in": "r²SCAN", "starting_structure": "a measured one from the Crystallography Open Database"}, "ground_state": {"method": "r²SCAN", "program": "our DFT code", "energy_above_hull_meV_per_atom": 0, "magnetic_order": "none"}, "notes_on_the_results": {"notes": ["VASP then ran DD-RSH-CAM on six of the defect's structures and on the perfect cell, with the atoms held. Those are the states that were stable in r²SCAN or might become so, and the hybrid hasn't tested any other charge. The valence-band top is the perfect cell's highest level, moved by r²SCAN's step from its k-point to the true top, and the gap of 5.7 eV is DD-RSH-CAM's by our DFT code. These values leave out spin–orbit coupling, which narrows the ground state's gap by 0.07 eV. DD-RSH-CAM's share of exact exchange falls from 100% at short range to 23% at long range, which is the inverse of the crystal's electronic permittivity, and is half way between at 0.3 Å. Where a band edge is made of d levels whose shell isn't full, DD-RSH-CAM's gap can be far too wide: by 1 to 3 eV in the monoxides from MnO to NiO (Liu et al., 2020, J. Phys.: Condens. Matter 32, 015502). In our tests it is 0.7 eV too wide in TiO₂, whose shell is empty, and in LiCoO₂, whose cobalt has no moment, it is 6.5 eV where HSE06 gives 4.2.", "A charge of +2 isn't counted, since its last carriers may belong to the host, and stay near the defect only in so small a cell. But it may be a real state of the defect.", "A hybrid can put a charge's structures and spins in another order than r²SCAN does, and tends to favour bonds between anions. So any other one that r²SCAN had relaxed was to be repeated too, if by r²SCAN's differences of energy it would come within 0.2 eV of being stable in DD-RSH-CAM, or within 0.8 eV where it has more such bonds than r²SCAN's choice. That added one run, at a charge of +1. For the charge of +1, a state with one more such bond and one unpaired electron lies 0.04 eV below the first one that DD-RSH-CAM ran, and takes its place. r²SCAN had put it 0.14 eV above its own choice.", "As the Fermi level rises through the gap, the defect's charge seems to go from +2 to +1, then 0, then −1, then −2. (+2/+1) isn't settled, and came out 0.44 eV above the valence-band top and 5.23 eV below the conduction-band bottom. (+1/0) lies 0.69 eV above the valence-band top and 4.99 eV below the conduction-band bottom. (0/−1) lies 1.31 eV above the valence-band top and 4.36 eV below the conduction-band bottom. (−1/−2) lies 1.79 eV above the valence-band top and 3.88 eV below the conduction-band bottom.", "Counting from the valence-band top, the study from r²SCAN's energies, in HSE06's gap of 4.4 eV, has (0/−1) at 0.99 eV; (−1/−2) at 1.42 eV. That puts (0/−1) 3.40 eV and (−1/−2) 2.98 eV below HSE06's conduction-band bottom. Not all of that study's levels are settled.", "At a charge of −2, its 6 nearest O (at first 2.19 Å away) move about 0.2 Å outwards. At a charge of −1, with one unpaired electron and 78% of the atoms' spin on one O and one Pt, its 6 nearest O (at first 2.19 Å away) move about 0.2 Å outwards. At a charge of 0, with two unpaired electrons and 89% of the atoms' spin on two O and two Pt, its 6 nearest O (at first 2.19 Å away) move about 0.2 Å outwards. At a charge of +1, with one unpaired electron and 84% of the atoms' spin on one O and one Pt, its 6 nearest O (at first 2.19 Å away) move by up to 0.3 Å outwards and 0.6 Å inwards, and two O have formed a bond of 1.49 Å. At a charge of +2, with two unpaired electrons and 88% of the atoms' spin on two O and one Pt, its 6 nearest O (at first 2.19 Å away) move by up to 0.3 Å outwards and 0.6 Å inwards, and two O have formed a bond of 1.49 Å.", "At a charge of +2, DD-RSH-CAM leaves a force of 1.3 eV/Å, net of any in the perfect cell, on an atom, so that state might gain up to some tenths of an eV by relaxing.", "The study in r²SCAN has these doubts, which the hybrid hasn't tested. With the Fermi level at the conduction-band bottom, Pt on Zn's site and a distant vacancy of Pt together cost 3.9 eV less, so there this vacancy may turn into such a pair.", "In the study in r²SCAN, the last hole at a charge of +1 is bound hardly more deeply, if at all, than one that traps itself in the perfect crystal, which gains 0.35 eV with its self-interaction avoided. So it may belong or pass to the host, and that charge may not be stable."], "on_the_method": {"known_error": "This sort of defect wasn't checked systematically, but donors' levels deeper than 0.1 eV were 0.4 eV from measured ones on average, and anion vacancies' 0.2 eV."}}, "run_times": {"this_property": ["Our DFT code, r²SCAN DFPT permittivity and Born charges with their ground state (22 atoms, 32 k-points, further k-points of its own for the field's response): 13 s on 16 vCPUs (AMD EPYC).", "Our DFT code, RPA@r²SCAN dielectric matrix at one q-point with its ground state (22 atoms, 4 k-points, 1,248 empty bands, 150 eV screening cutoff): 49 s on 16 vCPUs (Intel Xeon).", "Our DFT code, DD-RSH-CAM single point (22 atoms, 3×3×3 k-mesh): 56 s on 16 vCPUs (Intel Xeon).", "Our DFT code, DD-RSH-CAM's screened stand-in single point with band energies (22 atoms, 3×3×3 k-mesh, bands at 2 k-points): 65 s on 16 vCPUs (Intel Xeon).", "Our DFT code, r²SCAN single point (22 atoms, 32 k-points): 11 s on 4 vCPUs (Intel Xeon).", "Our DFT code, HSE06 single point with band energies (22 atoms, 3×3×3 k-mesh, bands at 2 k-points): 35 s on 16 vCPUs (AMD EPYC).", "Our DFT code, r²SCAN single point with band energies (22 atoms, 80 k-points, bands at 4 k-points): 19 s on 4 vCPUs (Intel Xeon).", "Our DFT code, r²SCAN DFPT Γ-point phonons, permittivity and Born charges with their ground state (22 atoms, 32 k-points, further k-points of its own for the field's response): 57 s on 16 vCPUs (Intel Xeon).", "pydefect, finite-size charge corrections, 41 runs: 2 to 5 s each on 4 vCPUs, summing to 1.8 min.", "Its runs, timed or not, include those on the perfect crystal, and the semilocal search for the defect's structures."]}}